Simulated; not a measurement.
{"formula": "Sc3ZnIn2", "space_group": "P4/mmm", "property": "relaxed structure and formation energy", "method": {"name": "r²SCAN", "program": "dft", "known_error": "On alloys and other crystals with few anions or none in our tests, it missed measured formation enthalpies by 0.05 eV per atom and volumes by 1.5% on average. Its competing phases and elements may have used one too. Put on one zero, their energies agreed within 0.13 meV per atom in nine of ten, but about one magnetic run in fifty ended in another state."}, "notes": ["A learned potential took the relaxation's first steps, and DFT finished it. No distortion of lower symmetry was looked for, except any that an order of spins or orbitals brings, so the crystal may be unstable against one.", "The hull is built from a list of measured and predicted phases of these elements, in the same method. Most of those were relaxed by a learned potential and then loosely by DFT, which in a few left the potential's cell as it was.", "In our tests the cohesive energies of 22 transition metals missed by 0.4 eV per atom on average, and a compound carries its elements' errors in proportion.", "The states at the Fermi level are averaged over about 0.1 eV.", "A label such as Sc1 counts that element's sites, in the structure's order.", "The formation energy is relative to hcp Sc (ferromagnetic in r²SCAN, unlike the real metal; the moments lower that metal by about 40 meV per Sc atom), hcp Zn and tetragonal In.", "Our list of phases has no other structure of this formula, so none was compared.", "r²SCAN can give a metal moments that are too large, or that the real one lacks, and can choose the wrong order."], "values": {"formation_energy_eV_per_atom": -0.499, "energy_above_hull_meV_per_atom": 7, "cohesive_energy_eV_per_atom": 3.56, "band_gap_eV": 0.0, "states_at_fermi_level_per_eV_per_atom": 0.47, "unenhanced_sommerfeld_coefficient_mJ_per_K2_per_mol_of_atoms": 1.1, "density_g_per_cm3": 5.67, "volume_Å3_per_atom": 20.98, "magnetic_order": "antiferromagnetic", "kind_of_order_is_decided_in_this_method": true, "net_moment_μB_per_formula_unit": 0.0, "dimensions_of_bonding": 3, "is_polar": false, "nearest_neighbours_Å": {"Sc–Zn": 2.88, "Sc–In": 3.07}, "neighbours": {"Sc1": "8 In at 3.10 Å and 4 Sc at 3.38 Å [cuboctahedron]", "Sc2": "4 Zn at 2.88 Å, 4 In at 3.07 Å and 5 Sc (1 at 3.22 and 4 at 3.38 Å)", "Zn": "8 Sc at 2.88 Å [cube]", "In": "8 Sc (4 at 3.07 and 4 at 3.10 Å) and 4 In at 3.38 Å"}, "shortest_distances_of_other_pairs_Å": {"Zn–Zn": 3.38, "Zn–In": 3.54}, "lowest_mixture_of_other_formulas": [{"formula": "ScIn", "space_group": "P4/mmm", "share_of_atoms": 0.5, "formation_energy_eV_per_atom": -0.556, "structure_is_from": "the Materials Project"}, {"formula": "Sc3Zn2In", "space_group": "P4/mmm", "share_of_atoms": 0.5, "formation_energy_eV_per_atom": -0.457, "structure_is_from": "Alexandria"}], "energy_above_that_mixture_meV_per_atom": 7}, "structure": {"cell": {"a": 3.376, "c": 11.041}, "sites": [["Sc", "1a", 0, 0, 0], ["Sc", "2g", 0, 0, 0.354], ["Zn", "1d", 0.5, 0.5, 0.5], ["In", "2h", 0.5, 0.5, 0.1791]], "relaxed_in": "r²SCAN", "before_relaxation": {"source": "a calculated one from the Alexandria database", "space_group": "P4/mmm", "cell": {"a": 3.422, "c": 10.878}, "sites": [["Sc", "1a", 0, 0, 0], ["Sc", "2g", 0, 0, 0.3532], ["Zn", "1d", 0.5, 0.5, 0.5], ["In", "2h", 0.5, 0.5, 0.178]]}}, "notes_on_the_results": {"notes": ["The relaxed crystal is itself among the listed phases, one from Alexandria."]}, "run_times": {"relaxation_and_ground_state": ["The learned potential PET-MAD, first guess at the structure, which DFT may not use (6 atoms): 11 s on 4 vCPUs (AMD EPYC).", "r²SCAN single point, 8 runs: from 7 s (6 atoms, 384 k-points, light settings) to 39 s (6 atoms, 968 k-points, spin-polarised) on 4 vCPUs (AMD EPYC), summing to 2.9 min.", "r²SCAN single point, 3 runs (12 atoms, spin-polarised): from 14 s (192 k-points, light settings) to 24 s (484 k-points) on 16 vCPUs (AMD EPYC), summing to 53 s.", "r²SCAN relaxation (6 atoms, 288 k-points, spin-polarised, 17 steps): 36 s on 16 vCPUs (AMD EPYC).", "r²SCAN single point, 2 runs (12 atoms, spin-polarised, light settings): 24 s (200 k-points) and 26 s (192 k-points) on 4 vCPUs (AMD EPYC).", "r²SCAN single point with band energies (12 atoms, 484 k-points, bands at 100 k-points, spin-polarised): 20 s on 16 vCPUs (AMD EPYC).", "Together these used 45 vCPU-minutes."]}}